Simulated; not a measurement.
{"formula": "As2O3", "space_group": "P2_1", "property": "one free layer's structure and bands, and the energy to peel it off the crystal", "of": {"layer": "kind 1 of 2"}, "method": {"name": "r²SCAN+rVV10, with HSE06 for the gap that is marked so", "program": "dft", "known_error": "In our tests its exfoliation energies lay within the wide scatter of measurements for three crystals and 35% under the one measurement for a fourth, the gaps of 11 monolayers were on average a fifth narrower than tunnelling spectra give on a substrate (which itself narrows them), and the ionisation energies of three dichalcogenides were within 0.15 eV of the usual values on a substrate, so that with the narrow gaps their affinities came out 0.4 to 0.6 eV too large, while wide-gap BN's ionisation energy was 1.5 eV too small. Those tests were all without HSE06."}, "notes": ["X lies along the layer's a, and Y along its b.", "The layer's values leave out spin–orbit coupling.", "The crystal has layers of more than one kind, which stay unlike when they are free, so the energies and the spacing are their means.", "The layer was relaxed with about 14 Å of vacuum between its images, keeping its symmetry, and wasn't tested for distortions or unstable vibrations. Its cell is converged to about 0.3% by its stress, with any steps made between relaxations in fixed cells.", "The space group and the ground state are the bulk crystal's, as are the sizes of the errors in the later notes, though their warnings about the method hold for the layer too.", "The remaining notes are on the crystal's structure and ground state.", "A crystal with this formula and space group has been made, but this one began from another, predicted structure, and needn't have the same arrangement of atoms.", "The gap in r²SCAN+rVV10 is typically 20 to 30% too narrow, by our tests."], "caution": "Some of these results are doubtful; see the notes after them.", "values": {"exfoliation_energy_meV_per_Å2": 17.6, "exfoliation_energy_meV_per_atom": 64, "layer_band_gap_eV": 4.18, "layer_gap_is_direct": false, "layer_least_direct_gap_eV": 4.33, "layer_valence_top_at": "Γ", "layer_conduction_bottom_at": "Y", "layer_band_gap_hse06_eV": 5.02, "layer_ionisation_energy_eV": 6.34, "layer_electron_affinity_eV": 2.16, "layer_magnetic_order": "none", "layer_thickness_between_outermost_nuclei_Å": 2.15, "layer_strain_when_freed_percent": {"least": -0.3, "greatest": 1.0}, "layer_spacing_in_the_crystal_Å": 4.35, "shortest_contact_between_layers_Å": 2.77}, "structure": {"free_layer": {"layer_group_in_its_standard_setting": "p2_111", "cell": {"a": 4.583, "b": 8.022, "gamma": 90.0}, "columns": ["element", "x", "y", "height_Å"], "atoms": [["As", 0.1959, 0.9619, -1.073], ["As", 0.6743, 0.3812, -0.508], ["As", 0.1743, 0.6188, 0.508], ["As", 0.6959, 0.0381, 1.073], ["O", 0.2199, 0.7421, -0.981], ["O", 0.8217, 0.9877, -0.59], ["O", 0.2967, 0.431, -0.278], ["O", 0.7967, 0.569, 0.278], ["O", 0.3217, 0.0123, 0.59], ["O", 0.7199, 0.2579, 0.981]], "relaxed_in": "r²SCAN+rVV10"}, "bulk_crystal": {"cell": {"a": 8.049, "b": 4.536, "c": 8.886, "beta": 101.8}, "sites": [["As", "2a", 0.0603, 0, 0.1257], ["As", "2a", 0.1342, 0.3475, 0.559], ["As", "2a", 0.3647, -0.0137, 0.9466], ["As", "2a", 0.4265, 0.4261, 0.3741], ["O", "2a", 0.0238, 0.3774, 0.0696], ["O", "2a", 0.0743, 0.7269, 0.5348], ["O", "2a", 0.2186, 0.3056, 0.3859], ["O", "2a", 0.281, -0.0229, 0.1199], ["O", "2a", 0.4274, 0.3662, 0.9584], ["O", "2a", 0.4552, 0.602, 0.5605]], "relaxed_in": "r²SCAN+rVV10", "starting_structure": "a calculated one from the Alexandria database"}}, "ground_state": {"method": "r²SCAN+rVV10", "program": "dft", "energy_above_hull_meV_per_atom": 8, "magnetic_order": "none"}, "notes_on_the_results": {"notes": ["Where the edges lie is less sure than the gap, since other valleys may come close.", "In HSE06, by the DFT code, at the same positions and without spin–orbit coupling, the layer's gap is 5.02 eV, indirect by 0.15 eV. The crystal's gap in HSE06 is 4.61 eV.", "The shortest contact between the crystal's layers is As–O, which may be partly a chemical bond, unlike those in the van der Waals crystals of our tests.", "The remaining notes are on the crystal's structure and ground state.", "The crystal's relaxation moved far from the starting structure.", "The crystal lies 8 meV per atom above another structure of this formula, a measured one (COD 9009693) in space group P2_1/c."]}, "run_times": {"this_property": ["r²SCAN+rVV10 single point, 12 runs (20 atoms, 60 k-points): 6 to 15 s each on 16 vCPUs, summing to 1.9 min.", "r²SCAN+rVV10 single point, 4 runs (10 atoms, 15 k-points, cell with vacuum): 11 to 13 s each on 4 vCPUs, summing to 48 s.", "r²SCAN+rVV10 relaxation in a fixed cell, 8 runs (10 atoms, 15 k-points, cell with vacuum): from 8 s to 22 s (both of those: 6 steps) on 16 vCPUs, summing to 84 s.", "r²SCAN+rVV10 single point with band energies, 4 runs (10 atoms, 15 k-points, cell with vacuum): from 8 s (bands at 40 k-points) to 22 s (bands at 53 k-points) on 16 vCPUs, summing to 58 s.", "r²SCAN+rVV10 single point with band energies, 2 runs (10 atoms, 15 k-points, cell with vacuum): 15 s (bands at 10 k-points) and 17 s (bands at 15 k-points) on 4 vCPUs (AMD EPYC).", "HSE06 single point with band energies, 3 runs: from 10 s (10 atoms, 8 k-points, bands at 1 k-point, cell with vacuum) to 18 s (10 atoms, 8 k-points, bands at 2 k-points, cell with vacuum) on 16 vCPUs (AMD EPYC), summing to 46 s.", "Together these used 86 vCPU-minutes."]}}